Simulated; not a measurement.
{"formula": "TeO2", "space_group": "P4_12_12", "property": "point defect", "of": {"defect": "Cl on O's site"}, "method": {"name": "r²SCAN supercell at one k-point, searched from several starting structures in PBEsol, corrected for its size, and set against HSE06's band edges, with the energies of the states that are stable or nearly so from a larger supercell of 96 atoms", "program": "VASP 6.6.1, with our DFT code for the band edges and the permittivity, and pydefect 0.10.1 for the correction", "known_error": "Twenty donors' levels were 0.15 eV from measured ones on average, but the seven deeper than 0.1 eV were 0.4 off and the worst 1.4; formation energies were 0.5 eV off for Schottky and Frenkel pairs, nearly all in halides, and a like calculation of neutral oxygen vacancies was 0.8 eV off; those tests had no larger supercell."}, "notes": ["The remaining notes are on the crystal's structure and ground state.", "The gap in r²SCAN is typically 20 to 30% too narrow, by our tests."], "caution": "Some of these results are doubtful; see the notes after them.", "values": {"host_band_gap_eV": 4.16, "stable_charges": [1, -1], "transition_levels": [{"charges": "+1/-1", "above_valence_band_eV": 3.05, "below_conduction_band_eV": 1.11}], "formation_energy_with_fermi_level_at_valence_band_top_eV": {"+1": -0.64, "0": 2.62, "-1": 5.46}, "formation_energy_with_fermi_level_in_mid_gap_eV": 1.44, "growth_for_these_energies": {"favours_the_defect": "most", "chemical_potentials_from_elements_at_0_K_eV": {"Cl": -1.2, "O": -1.58}, "in_equilibrium_with": ["Cl₂ gas at 1000 K and 1 bar", "elemental Te"]}, "capture_of_a_carrier": {"charge_before": -1, "captures": "hole", "zero_phonon_line_eV": 2.84, "relaxation_energy_eV": 0.96, "mean_phonon_energy_meV": 44, "huang_rhys_factor": null, "classical_barrier_to_nonradiative_capture_eV": 0.92, "emission_peak_if_radiative_eV": 1.88, "emission_width_at_300_K_eV": 0.58}}, "structure": {"cell": {"a": 4.845, "c": 7.704}, "sites": [["Te", "4a", 0.0299, 0.0299, 0], ["O", "8b", 0.1389, 0.262, 0.184]], "relaxed_in": "r²SCAN", "starting_structure": "a calculated one from the Materials Project"}, "ground_state": {"method": "r²SCAN", "program": "our DFT code", "energy_above_hull_meV_per_atom": 0, "magnetic_order": "none"}, "notes_on_the_results": {"notes": ["Charges from +1 to −1 were calculated, in a supercell of 48 atoms whose images lie 9.7 Å apart. There, at one mean-value k-point, away from Γ, VASP relaxed 20 defect structures with PBEsol, and then, with r²SCAN, the best at each charge that the defect held. A relaxation stops, often at its first step in the second functional, once it is predicted to gain under 4 meV more in the first or 8 meV in the second, and that gain is counted. One that runs out of steps may have up to 50 meV left. The size correction (after Kumagai and Oba) uses a static permittivity of 20 to 24 by axis. Each of two sites of O had its own search through the charges. The numbers here are for the site O, on which the defect costs least in r²SCAN, to within 0.05 eV, at a charge of −1.", "Aligned by the mean electrostatic potential, HSE06's valence-band top lies 0.50 eV below r²SCAN's, and its conduction-band bottom 0.25 eV above r²SCAN's, whose gap is 3.40 eV with the supercell's settings. These values leave out spin–orbit coupling, which narrows the ground state's gap by 0.09 eV. Unless it is said below, a deep level stays put while those edges move, so its depth changes by that edge's shift.", "With r²SCAN, VASP also relaxed the states that are stable or nearly so in a larger supercell, of 96 atoms whose images lie 12.4 Å apart, and corrected them likewise. That changed their energies by 0.00 eV at +1, +0.02 eV at 0 and +0.05 eV at −1. The results include those changes, while the structures, the relaxation that follows a capture and any other state's energy are the first cell's. Counting from the valence-band top, the first cell alone gave (+1/−1) at 3.02 eV.", "The level (+1/−1) takes more than one electron at once (negative U), and there the charge 0 lies 0.21 eV higher.", "At a charge of +1, it has 3 Te at 2.48 to 2.96 Å and 3 O at 2.73 to 2.94 Å, where O had 3 Te at 1.88 to 2.93 Å and 3 O at 2.70 to 2.93 Å, and lies 0.3 Å off the site. At a charge of −1, it has 1 Te at 2.47 Å and 4 O at 2.74 to 3.02 Å, where O had 2 Te at 1.88 to 2.13 Å and 4 O at 2.70 to 2.80 Å (of which 1 Te is now 3.17 Å away), and lies 0.3 Å off the site, and one Te atom has moved 1.3 Å away from the defect's site.", "At a charge of −1 the defect can capture a hole from the valence-band top, which frees 2.84 eV. The atoms then move, by 13.6 amu^½ Å in mass-weighted distance, and give 0.96 eV to phonons, so the emission peaks at 1.88 eV. Of that relaxation, 0.22 eV is the correction for the cell's size, mostly for the ions' polarisation beyond it. The motion and its forces are only those within the cell. By the forces that set off that motion, the phonons' mean energy is 44 meV, and so the Huang–Rhys factor is 22. That makes the band 0.48 eV wide at half its height in the cold, and 0.58 eV at 300 K. The two states' parabolas cross 0.92 eV up, which is the classical barrier to capture without light. Any error in HSE06's gap passes into these energies. This capture is at the level (0/−1), 2.84 eV above the valence-band top and 1.32 eV below the conduction-band bottom. That isn't among the levels above, since the state at a charge of 0 misses being stable by 0.21 eV where it comes nearest. In that state, with one unpaired electron and 60% of the atoms' spin on one Te, it has 3 Te at 2.51 to 2.86 Å and 4 O at 2.82 to 3.02 Å, where O had 3 Te at 1.88 to 2.93 Å and 4 O at 2.70 to 2.93 Å, and lies 0.5 Å off the site. Stiff modes rule the phonons' mean energy, and far softer ones the atoms' motion, so that Huang–Rhys factor can't be trusted. In our tests in GaN, this method's emission peaks were 0.15 to 0.9 eV too low.", "At a charge of −1 at least one starting structure didn't settle, or rearranged the whole cell, and is left out.", "The levels on the other site are only for information, and are from r²SCAN's energies in the first supercell, counted from HSE06's valence-band top. On O it costs 0.04 eV more in mid-gap, and has (+1/−1) at 2.98 eV.", "Cl₂ and O₂ are taken as no richer than at 1000 K and 1 bar, and all else is at 0 K. With the Fermi level less than 0.64 eV above the valence-band top its energy is below zero, so it would form until it had pushed the Fermi level back.", "Only the nearest neighbours are listed, so longer bonds may be left out. HSE06 often makes so wide a gap too narrow, by a few tenths of an eV or, in the widest, by over 2 eV, so levels may lie further from one edge or both than is given, and one just inside the true gap may be missed. The edges' error also passes into the formation energies of charged states, and of those with a shallow or localised carrier.", "Another form of this crystal is 1 meV per atom lower, so this one may be unstable to a distortion that this supercell can't hold.", "The remaining notes are on the crystal's structure and ground state.", "The crystal's relaxation began in space group P2_12_12_1 with 12 atoms in the primitive cell, and ended within 0.03 Å of the higher symmetry of space group P4_12_12."]}, "run_times": {"this_property": ["Our DFT code, r²SCAN single point, 2 runs (12 atoms): 14 s (75 k-points) and 18 s (216 k-points) on 4 vCPUs (AMD EPYC).", "Our DFT code, HSE06 single point with band energies (12 atoms, 32 k-points, bands at 3 k-points): 34 s on 16 vCPUs (AMD EPYC).", "Our DFT code, r²SCAN single point with band energies (12 atoms, 96 k-points, bands at 4 k-points): 7 s on 4 vCPUs (AMD EPYC).", "Our DFT code, r²SCAN DFPT Γ-point phonons, permittivity and Born charges with their ground state (12 atoms, 75 k-points, further k-points of its own for the field's response): 28 s on 16 vCPUs (AMD EPYC).", "pydefect, finite-size charge corrections, 21 runs: 2 to 3 s each on 4 vCPUs (AMD EPYC), summing to 53 s.", "Its runs, timed or not, include those on the perfect crystal, and any on an element, but not those behind its hull of competing phases."]}}